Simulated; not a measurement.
{"formula": "MnRh4Al5", "space_group": "P4/mmm", "property": "magnetic ground state among collinear orders", "method": {"name": "r²SCAN", "program": "dft", "known_error": "On metals of V to Ni other than oxides and halides in our tests, it told rightly whether a magnet has a net moment or is an antiferromagnet in 82 of 96, made strong magnets' net moments 14% too large on average, and gave moments to 13 of 22 that have no magnetic order. Its competing phases and elements may have used any of our builds. Put on one zero, their energies agreed within 0.13 meV per atom in nine of ten, but about one magnetic run in fifty ended in another state."}, "notes": ["The moments are spins alone, and a site's is that within a sphere whose radius is about 0.4 of its atom's shortest bond.", "A label such as Rh1 counts that element's sites, in the structure's order.", "The polarisation is averaged over about 0.1 eV.", "Moments that are too large can reverse the polarisation's sign, as they do in iron.", "In our tests r²SCAN made most magnetic metals' net moments too large, a few by over half. A weak moment can be several times too large, and even a large one may not be real."], "caution": "Some of these results are doubtful; see the notes after them.", "values": {"magnetic_order": "ferromagnetic", "kind_of_order_is_decided_in_this_method": false, "net_moment_μB_per_formula_unit": 2.82, "magnetisation_T": 0.25, "site_moments_μB": {"Mn": 3.05, "Rh1": -0.07, "Rh2": 0.03, "Al2": -0.06}, "spin_polarisation_at_fermi_level_percent": 20, "list_of_orders": [{"order": "parallel spins", "energy_meV_per_magnetic_atom": 0}, {"order": "spins opposed in none of the Mn–Mn pairs at 2.95 Å, none at 4.17 Å and all at 15.36 Å", "energy_meV_per_magnetic_atom": 15.7}, {"order": "spins opposed in 1/4 of the Mn–Mn pairs at 2.95 Å, half at 4.17 Å and none at 15.36 Å", "energy_meV_per_magnetic_atom": 40}, {"order": "spins opposed in 1/4 of the Mn–Mn pairs at 2.95 Å, half at 4.17 Å and all at 15.36 Å", "energy_meV_per_magnetic_atom": 44}, {"order": "spins opposed in all of the Mn–Mn pairs at 2.95 Å, none at 4.17 Å and none at 15.36 Å", "energy_meV_per_magnetic_atom": 223}]}, "structure": {"cell": {"a": 2.948, "c": 15.338}, "sites": [["Mn", "1a", 0, 0, 0], ["Rh", "2g", 0, 0, 0.2055], ["Rh", "2g", 0, 0, 0.4022], ["Al", "1d", 0.5, 0.5, 0.5], ["Al", "2h", 0.5, 0.5, 0.1056], ["Al", "2h", 0.5, 0.5, 0.3027]], "relaxed_in": "r²SCAN", "starting_structure": "a calculated one from the Alexandria database"}, "ground_state": {"method": "r²SCAN", "program": "dft", "energy_above_hull_meV_per_atom": 14}, "notes_on_the_results": {"notes": ["By their coarse meshes of k-points, the list's energies can be several meV off.", "The magnetic order is undecided, since the lowest states are too close to rank with confidence. One of them has opposed spins and no net moment, and the values are for another.", "This is the lowest state found from nine collinear starts. The list's distances and energies, per Mn, are from rougher runs with fewer k-points, on the structure relaxed from parallel spins. With the two compared states relaxed and with the full k-points, the best other state lies 1.4 meV per Mn higher. The list leaves out further states, from +62 up."]}}